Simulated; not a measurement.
{"material": "amorphous SiO₂/largely crystalline HfO₂ with an oxide layer of 75% Ce and 25% V", "family": "dipole layers between amorphous silica and largely crystalline hafnia", "design": {"dopant": "V", "codopant": "Ce", "share": 75}, "added_cations_1e14_per_cm2": {"Ce": 5.44, "V": 1.81}, "method": "Learned potentials made this structure. NEP89 quenched the two films, and PET-MAD relaxed them, and then, with every mass set to 25 u, melted the middle of the stack at 5000 K, held it at 3200 K for 4.5 ps, cooled it to 1400 K in 9 ps and then to 100 K, and relaxed it. r²SCAN at 500 eV (PAW, Γ point, dipole correction) then relaxed it for up to 12 steps, towards 0.12 eV/Å. Atoms tagged 0 stayed where the potentials put them, and those tagged 2 moved as one body. The undoped stacks' and crystalline oxides' values were calculated beforehand in the DFT code, with the same PAW files. A threshold shift is the vacuum step of a blank, which is the same stack with a layer of HfO₂, less this stack's.", "check_against_measurements": "This method missed its check: for six elements, differences between mean shifts were 0.32 V off, where 0.25 was allowed and predicting no change gives 0.44. That supports a large change's direction, and not its size. The other quantities are unchecked. No measured shift was compared for Ce. No measured shift was compared for V.", "limits": "There is no silicon channel, gate metal or fixed charge, and the layer was put at the interface by hand. The potentials have no explicit long-range electrostatics. PET-MAD's energies favour large dipoles more than r²SCAN's do, so it probably exaggerates differences between layers. The slab's free faces can set its gap. The melt's height is fixed by an assumed volume for each oxide, which the added thickness mostly repeats.", "note": "This is one small glass. Its step scatters from glass to glass by 0.6 to 1.2 V, depending on the layer, so only the mean of many is a prediction. A state's shares are as the DFT code divides it among the atoms, and another division would give other shares.", "zero_of_the_shifts": "The blank only adds HfO₂ to HfO₂, which should shift nothing, yet its vacuum step lies 0.26 ± 0.05 V from that of the stack with no layer, for an unknown cause. So the zero of these shifts is unsure by about that much, and those from the blank were mostly more negative than the measured ones.", "threshold_shift_of_all_cells_V": {"mean": -0.461, "standard_error": 0.061, "cells": 122, "mean_from_the_stack_with_no_layer": -0.198}, "r2SCAN": {"vacuum_step_hafnia_less_silica_eV": -1.679, "slab_gap_eV": 1.198, "highest_filled_state_shares": {"Si": 0.01, "O": 0.93, "Hf": 0.04, "V": 0.01, "Ce": 0.01}, "lowest_empty_state_shares": {"Si": 0.0, "O": 0.03, "Hf": 0.0, "V": 0.0, "Ce": 0.96}, "threshold_shift_V": 0.078, "largest_force_left_eV_per_angstrom": 0.11, "dopants": {"Ce": {"effective_coordination_number": 5.11, "oxygen_bond_angstrom": 2.243, "share_of_its_oxygens_on_Si": 0.38, "share_of_its_oxygens_on_Hf": 0.5}, "V": {"effective_coordination_number": 3.79, "oxygen_bond_angstrom": 1.71, "share_of_its_oxygens_on_Si": 0.12, "share_of_its_oxygens_on_Hf": 0.38}}, "Si_O_Si_bridges": 40, "oxygens_on_one_Si": 16, "O_O_bonds": 0}, "structure_from_the_learned_potentials": {"cell_angstrom": [10.5, 10.5, 29.0], "elements": "Si Si Si Si O Si O O O O O O O O Si O Si O O O O Si Si O Si O Si Si O Si O Si O O Si O O Si Si O Si O O O Si O Si O O O O O O O O Si O O O Si O O O O O O Si O O O Si O O O O Hf Hf Hf O O Hf O Hf O Hf O O Hf O O Hf Hf O O Hf Hf O O Hf Hf O O O O Hf O O Hf O Hf O O Hf O O O O O O O Hf O O O O Hf Hf O O O O O Hf Hf O O O O O O O O Hf Hf O O V Ce O Ce O O Ce O Ce O O Ce V O O O O O O O Ce O O", "tags": "1011010101001010100110011001000000101001000111001101111100101101010111101222222221111221111221211111112211122121212122121112112122111222121222221111111111111111111111111", "positions_angstrom": [[9.649, 8.715, 16.612], [0.029, 0.477, 5.993], [4.665, 5.928, 15.699], [1.336, 1.056, 9.614], [0.359, 4.674, 5.354], [9.357, 2.556, 10.68], [9.82, 3.483, 7.376], [8.89, 1.184, 11.405], [0.684, 6.24, 7.564], [1.631, 5.419, 14.22], [0.181, 1.954, 5.342], [3.672, 9.9, 7.645], [10.145, 7.543, 9.903], [10.15, 7.222, 5.365], [4.6, 3.898, 9.286], [7.643, 7.976, 5.443], [10.347, 6.198, 8.976], [6.54, 6.491, 7.241], [8.519, 3.264, 5.073], [5.084, 10.491, 9.741], [1.189, 8.698, 11.833], [5.299, 6.483, 8.253], [2.772, 0.63, 7.044], [2.961, 5.833, 11.817], [8.327, 10.187, 11.127], [7.267, 3.893, 7.295], [9.726, 9.904, 8.514], [3.037, 5.278, 13.37], [4.418, 3.445, 7.744], [9.18, 8.419, 5.87], [9.658, 9.838, 5.194], [4.358, 3.107, 6.174], [4.987, 6.878, 5.162], [2.139, 1.494, 8.272], [2.089, 4.802, 10.829], [1.559, 10.446, 6.202], [5.471, 1.501, 13.594], [0.732, 6.16, 5.934], [6.57, 6.749, 5.653], [5.226, 7.993, 8.833], [3.713, 6.039, 5.825], [9.44, 8.628, 7.489], [3.912, 6.239, 7.429], [3.813, 3.836, 13.596], [4.287, 9.282, 9.038], [0.838, 5.34, 9.939], [8.556, 4.02, 8.25], [9.779, 0.637, 7.438], [9.513, 8.305, 18.236], [10.204, 6.535, 12.417], [2.232, 6.563, 5.432], [0.316, 2.212, 10.015], [5.421, 5.314, 9.351], [9.152, 9.0, 11.889], [8.364, 2.984, 9.461], [10.298, 7.853, 11.54], [7.074, 5.351, 5.002], [8.817, 5.601, 8.573], [9.292, 3.775, 11.672], [9.993, 3.36, 5.765], [1.53, 3.843, 11.972], [2.32, 0.623, 10.865], [3.708, 4.437, 5.477], [0.596, 10.106, 9.346], [3.584, 1.677, 6.085], [5.305, 2.839, 10.277], [7.146, 3.866, 5.671], [3.086, 4.104, 9.792], [3.148, 8.784, 10.105], [8.452, 9.97, 9.516], [2.468, 9.528, 11.37], [5.812, 2.971, 5.44], [7.501, 2.81, 19.905], [0.598, 6.725, 23.945], [7.602, 6.725, 23.938], [4.101, 0.106, 22.467], [5.85, 2.771, 23.568], [7.601, 0.108, 22.469], [5.851, 4.241, 22.175], [9.353, 6.77, 21.982], [9.35, 2.77, 23.574], [8.074, 1.047, 14.771], [0.683, 9.722, 18.645], [4.126, 7.146, 16.622], [9.189, 1.659, 19.945], [5.852, 6.769, 21.982], [9.351, 4.242, 22.184], [10.47, 4.53, 13.059], [2.477, 0.175, 18.388], [2.453, 5.666, 18.274], [7.596, 9.53, 18.611], [7.601, 5.356, 22.465], [7.597, 3.918, 23.995], [10.104, 7.378, 15.808], [0.601, 5.358, 22.47], [4.023, 4.349, 18.625], [0.536, 5.719, 20.315], [7.625, 5.552, 20.343], [9.168, 2.609, 15.301], [2.589, 1.519, 19.885], [3.896, 4.579, 16.343], [2.182, 3.003, 18.403], [2.347, 1.522, 21.985], [2.35, 9.494, 22.184], [7.4, 4.282, 18.514], [0.648, 0.726, 20.26], [9.914, 3.354, 19.044], [0.599, 0.108, 22.471], [5.852, 1.518, 21.985], [5.874, 6.961, 19.843], [2.347, 6.772, 21.987], [9.29, 0.316, 18.529], [4.101, 5.357, 22.466], [8.081, 3.693, 16.725], [4.102, 6.723, 23.94], [8.124, 9.253, 16.457], [9.35, 9.493, 22.179], [4.102, 3.916, 23.993], [4.177, 0.356, 20.35], [5.852, 9.49, 22.178], [5.781, 1.639, 19.731], [7.523, 0.339, 20.335], [4.069, 8.044, 19.715], [0.6, 1.476, 23.945], [3.17, 1.008, 15.127], [9.34, 6.844, 19.805], [2.35, 2.77, 23.571], [5.754, 5.494, 18.45], [7.599, 9.167, 23.995], [0.598, 9.168, 23.996], [7.661, 8.118, 20.083], [6.106, 8.158, 18.137], [2.218, 6.94, 19.832], [2.349, 8.021, 23.572], [4.101, 9.165, 23.994], [0.601, 3.918, 23.998], [0.626, 8.289, 20.122], [7.601, 1.476, 23.944], [4.044, 5.583, 20.338], [4.1, 1.474, 23.939], [2.351, 4.243, 22.181], [9.35, 1.521, 21.988], [5.851, 8.019, 23.568], [9.35, 8.02, 23.568], [0.102, 2.79, 14.064], [5.949, 0.23, 18.25], [3.522, 9.948, 14.508], [5.112, 1.13, 11.48], [2.488, 8.864, 15.167], [4.648, 2.672, 15.106], [3.971, 6.314, 14.259], [3.504, 9.823, 12.637], [1.83, 6.626, 16.267], [0.317, 9.781, 16.626], [8.218, 5.982, 15.743], [6.159, 5.435, 15.488], [8.843, 4.554, 14.411], [7.222, 9.691, 14.296], [0.578, 3.424, 17.742], [0.079, 2.165, 16.773], [1.994, 8.114, 17.987], [8.577, 5.935, 18.054], [6.88, 10.189, 11.862], [0.414, 4.796, 16.791], [7.491, 7.762, 14.345], [5.016, 9.593, 15.261], [4.204, 9.152, 17.839], [4.096, 2.875, 20.068], [5.617, 2.996, 18.087]]}, "structure_after_r2SCAN": {"cell_angstrom": [10.5, 10.5, 29.0], "elements": "Si Si Si Si O Si O O O O O O O O Si O Si O O O O Si Si O Si O Si Si O Si O Si O O Si O O Si Si O Si O O O Si O Si O O O O O O O O Si O O O Si O O O O O O Si O O O Si O O O O Hf Hf Hf O O Hf O Hf O Hf O O Hf O O Hf Hf O O Hf Hf O O Hf Hf O O O O Hf O O Hf O Hf O O Hf O O O O O O O Hf O O O O Hf Hf O O O O O Hf Hf O O O O O O O O Hf Hf O O V Ce O Ce O O Ce O Ce O O Ce V O O O O O O O Ce O O", "tags": "1011010101001010100110011001000000101001000111001101111100101101010111101222222221111221111221211111112211122121212122121112112122111222121222221111111111111111111111111", "positions_angstrom": [[9.208, 8.878, 16.386], [0.029, 0.477, 5.993], [4.366, 6.134, 15.638], [1.309, 1.067, 9.589], [0.359, 4.674, 5.354], [9.346, 2.556, 10.635], [9.82, 3.483, 7.376], [8.902, 1.197, 11.396], [0.684, 6.24, 7.564], [1.599, 5.549, 14.099], [0.181, 1.954, 5.342], [3.672, 9.9, 7.645], [10.138, 7.546, 9.899], [10.15, 7.222, 5.365], [4.587, 3.914, 9.272], [7.643, 7.976, 5.443], [10.336, 6.203, 8.963], [6.54, 6.491, 7.241], [8.519, 3.264, 5.073], [5.029, 10.51, 9.767], [1.143, 8.714, 11.836], [5.299, 6.483, 8.253], [2.772, 0.63, 7.044], [2.929, 5.872, 11.72], [8.301, 10.224, 11.095], [7.267, 3.893, 7.295], [9.726, 9.904, 8.514], [3.032, 5.387, 13.285], [4.418, 3.445, 7.744], [9.18, 8.419, 5.87], [9.658, 9.838, 5.194], [4.358, 3.107, 6.174], [4.987, 6.878, 5.162], [2.139, 1.494, 8.272], [2.065, 4.796, 10.787], [1.559, 10.446, 6.202], [5.285, 1.384, 13.618], [0.732, 6.16, 5.934], [6.57, 6.749, 5.653], [5.207, 7.993, 8.85], [3.713, 6.039, 5.825], [9.44, 8.628, 7.489], [3.912, 6.239, 7.429], [3.839, 3.969, 13.59], [4.267, 9.285, 9.044], [0.801, 5.322, 9.93], [8.556, 4.02, 8.25], [9.779, 0.637, 7.438], [9.067, 8.474, 18.002], [10.104, 6.586, 12.442], [2.232, 6.563, 5.432], [0.301, 2.233, 9.972], [5.407, 5.323, 9.359], [9.093, 9.021, 11.849], [8.33, 2.965, 9.439], [10.243, 7.88, 11.528], [7.074, 5.351, 5.002], [8.817, 5.601, 8.573], [9.309, 3.799, 11.597], [9.993, 3.36, 5.765], [1.527, 3.858, 11.966], [2.269, 0.65, 10.86], [3.708, 4.437, 5.477], [0.589, 10.104, 9.351], [3.584, 1.677, 6.085], [5.308, 2.878, 10.277], [7.146, 3.866, 5.671], [3.065, 4.071, 9.778], [3.109, 8.804, 10.104], [8.435, 10.002, 9.492], [2.411, 9.553, 11.351], [5.812, 2.971, 5.44], [6.941, 3.041, 19.451], [0.076, 6.967, 23.667], [7.08, 6.966, 23.66], [3.579, 0.348, 22.189], [5.328, 3.012, 23.29], [7.079, 0.35, 22.191], [5.329, 4.483, 21.897], [8.831, 7.011, 21.704], [8.828, 3.012, 23.296], [7.988, 1.038, 14.474], [0.172, 9.978, 18.402], [3.688, 7.353, 16.459], [8.652, 1.912, 19.658], [5.33, 7.01, 21.704], [8.83, 4.483, 21.906], [10.438, 4.55, 13.006], [1.967, 0.425, 18.135], [1.887, 5.881, 18.019], [7.102, 9.716, 18.358], [7.079, 5.597, 22.186], [7.075, 4.16, 23.717], [9.747, 7.578, 15.582], [0.079, 5.599, 22.192], [3.47, 4.58, 18.387], [0.017, 5.966, 20.026], [7.129, 5.773, 20.036], [8.915, 2.657, 15.086], [2.085, 1.759, 19.63], [3.464, 4.832, 16.173], [1.663, 3.285, 18.256], [1.826, 1.763, 21.707], [1.828, 9.736, 21.906], [6.896, 4.502, 18.034], [0.122, 1.01, 19.968], [9.363, 3.652, 18.8], [0.077, 0.35, 22.192], [5.331, 1.76, 21.706], [5.371, 7.157, 19.588], [1.825, 7.014, 21.708], [8.76, 0.527, 18.278], [3.579, 5.598, 22.188], [7.556, 3.569, 16.387], [3.58, 6.964, 23.662], [7.653, 9.338, 16.225], [8.828, 9.734, 21.9], [3.58, 4.157, 23.715], [3.675, 0.564, 20.055], [5.33, 9.732, 21.9], [5.279, 1.828, 19.443], [6.995, 0.583, 20.062], [3.558, 8.264, 19.488], [0.078, 1.717, 23.667], [3.143, 1.257, 15.236], [8.79, 6.993, 19.519], [1.829, 3.012, 23.292], [5.222, 5.643, 18.268], [7.077, 9.408, 23.717], [0.076, 9.41, 23.718], [7.183, 8.334, 19.833], [5.596, 8.369, 17.94], [1.692, 7.206, 19.588], [1.828, 8.262, 23.294], [3.579, 9.407, 23.716], [0.079, 4.16, 23.72], [0.18, 8.593, 19.902], [7.079, 1.717, 23.666], [3.485, 5.813, 20.072], [3.578, 1.715, 23.661], [1.829, 4.484, 21.903], [8.828, 1.763, 21.71], [5.329, 8.26, 23.29], [8.828, 8.261, 23.29], [0.041, 2.899, 14.096], [5.471, 0.443, 17.95], [3.374, 10.214, 14.459], [4.996, 1.199, 11.473], [2.239, 9.215, 15.072], [4.617, 2.888, 15.235], [3.968, 6.479, 14.087], [3.437, 9.898, 12.617], [1.45, 6.815, 16.067], [-0.196, 10.013, 16.382], [7.95, 6.154, 15.268], [5.867, 5.575, 15.715], [8.59, 4.533, 14.136], [6.856, 9.825, 14.105], [0.082, 3.7, 17.552], [-0.318, 2.332, 16.708], [1.504, 8.347, 17.742], [8.102, 6.087, 17.684], [6.825, 10.268, 11.784], [-0.087, 4.974, 16.455], [7.194, 7.773, 14.092], [4.786, 9.646, 15.219], [3.692, 9.41, 17.653], [3.654, 3.087, 19.781], [4.974, 3.137, 17.605]]}, "run_times": ["melt and quench of 2 cells with the learned potential PET-MAD, 64 runs (169 atoms): 2,076 to 7,426 s each on 4 vCPUs (AMD EPYC, Intel Xeon).", "r²SCAN relaxation, 126 runs (169 atoms): 527 to 4,284 s each on 16 vCPUs (AMD EPYC, Intel Xeon).", "HSE06 single point, 4 runs (169 atoms): 1,064 to 1,341 s each on 16 vCPUs (AMD EPYC, Intel Xeon).", "r²SCAN relaxation, with no result as it passed its time limit: 21,604 s on 16 vCPUs (Intel Xeon)."]}